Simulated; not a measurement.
{"formula": "K5Pa3Te8", "space_group": "R-3m", "property": "relaxed structure and formation energy", "method": {"name": "r²SCAN+rVV10", "program": "dft", "known_error": "On compounds of Pa to Cm in our tests, with or without rVV10, it missed over 50 measured formation enthalpies by 0.07 to 0.08 eV per atom and 147 volumes by 2.2% on average. Its competing phases and elements may have used any of our builds. Put on one zero, their energies agreed within 0.13 meV per atom in nine of ten, but about one magnetic run in fifty ended in another state."}, "notes": ["A learned potential took the relaxation's first steps, and DFT finished it. No distortion of lower symmetry was looked for, except any that an order of spins or orbitals brings, so the crystal may be unstable against one.", "The values with spin–orbit coupling rest on a further run, with no atom moved and the spins started along c. All the others leave it out. With Pa to Cm we haven't tested the coupling's effect on the formation energy against measurement, and it can differ much between functionals and between programs.", "The hull is built from a list of measured and predicted phases of these elements, in the same method. Most of those were relaxed by a learned potential and then loosely by DFT, which in a few left the potential's cell as it was.", "In our tests the cohesive energies of Th to Cm missed by up to 1 eV per atom.", "A label such as K1 counts that element's sites, in the structure's order.", "The formation energy is relative to bcc K, tetragonal Pa and trigonal Te.", "Our list of phases has no other structure of this formula, so none was compared.", "Few compounds of Pa have been made, so a missing competing phase is likelier than usual.", "A partly filled 5f shell has several states in r²SCAN, and a calculation can end in one that is up to 0.1 eV per atom above the lowest, with another gap and another ranking of the magnetic orders.", "The moments on protactinium are the spins alone, without the orbital moment, which opposes the spin and is usually as large or larger. The real moments on protactinium, and their order, may be quite different, or they may vanish.", "Protactinium has no stable isotope, so this crystal is radioactive.", "Its gap is called direct or indirect in the zone of the magnetic cell, which is twice as large as the crystal's primitive cell and folds its bands.", "r²SCAN+rVV10 can choose the wrong magnetic order, or give one to a crystal that really has none."], "caution": "Some of these results are doubtful; see the notes after them.", "structure": {"cell": {"a": 9.246, "c": 24.185}, "sites": [["K", "3a", 0, 0, 0], ["K", "3b", 0, 0, 0.5], ["K", "9d", 0.5, 0, 0.5], ["Pa", "9e", 0.5, 0, 0], ["Te", "6c", 0, 0, 0.2614], ["Te", "18h", 0.1561, 0.8439, 0.5946]], "relaxed_in": "r²SCAN+rVV10", "before_relaxation": {"source": "a calculated one from the Alexandria database", "space_group": "R-3m", "cell": {"a": 9.229, "c": 24.742}, "sites": [["K", "3a", 0, 0, 0], ["K", "3b", 0, 0, 0.5], ["K", "9d", 0.5, 0, 0.5], ["Pa", "9e", 0.5, 0, 0], ["Te", "6c", 0, 0, 0.2634], ["Te", "18h", 0.1546, 0.8454, 0.5958]]}}, "values": {"formation_energy_eV_per_atom": -1.214, "energy_above_hull_meV_per_atom": 33, "cohesive_energy_eV_per_atom": 4.04, "band_gap_eV": 0.27, "gap_is_direct": true, "least_direct_gap_eV": 0.27, "density_g_per_cm3": 5.31, "volume_Å3_per_atom": 37.3, "magnetic_order": "antiferromagnetic", "kind_of_order_is_decided_in_this_method": true, "net_moment_μB_per_formula_unit": 0.0, "formation_energy_with_spin_orbit_eV_per_atom": -1.205, "band_gap_with_spin_orbit_eV": 0.24, "dimensions_of_bonding": 3, "is_polar": false, "nearest_neighbours_Å": {"Pa–Te": 3.12, "K–Te": 3.33}, "neighbours": {"K1": "6 Te at 3.33 Å [KTe₆ octahedron, angles 85 to 95°]", "K2": "6 Te at 3.39 Å [KTe₆ octahedron, angles 79 to 101°]", "K3": "6 Te (2 at 3.52 and 4 at 3.58 Å) [KTe₆ octahedron, angles 81 to 99°]", "Pa": "6 Te (4 at 3.12 and 2 at 3.19 Å) [PaTe₆ octahedron, angles 86 to 94°]", "Te1": "3 Pa at 3.19 Å and 3 K at 3.52 Å", "Te2": "2 Pa at 3.12 Å and 4 K (1 at 3.33, 1 at 3.39 and 2 at 3.58 Å)"}, "lowest_mixture_of_other_formulas": [{"formula": "K2PaTe3", "space_group": "C2/m", "share_of_atoms": 0.938, "formation_energy_eV_per_atom": -1.274, "structure_is_by_analogy": true}, {"formula": "Pa7Te12", "space_group": "P-6", "share_of_atoms": 0.046, "formation_energy_eV_per_atom": -1.039, "structure_is_by_analogy": true}, {"formula": "Pa7Te", "space_group": "Fm-3m", "share_of_atoms": 0.016, "formation_energy_eV_per_atom": -0.245, "structure_is_from": "Alexandria"}], "energy_above_that_mixture_meV_per_atom": 33}, "notes_on_the_results": {"notes": ["Through its 6 Te, Pa shares edges with 4 Pa. That count leaves out K.", "In its magnetic order, a distortion strains the crystal by up to 0.4% and shifts atoms by up to 0.04 Å, which is averaged out in the structure that is given. Before that averaging, 1/3 of Pa has 6 Te (2 at 3.13, 2 at 3.14 and 2 at 3.20 Å) and 2/3 has 6 Te at 3.09 to 3.20 Å.", "Spin–orbit coupling changes the gap by at most a third, and on average narrows the direct gaps by under a third of the least one, so the bands are taken not to be inverted by it. Its band edges weren't searched for again with spin–orbit coupling, so its gap with that may be too wide.", "In r²SCAN+rVV10, a gap as narrow as this crystal's is often half the real one, or less."]}, "run_times": {"relaxation_and_ground_state": ["The learned potential PET-MAD, first guess at the structure, which DFT may not use (16 atoms): 9 s on 4 vCPUs (AMD EPYC).", "r²SCAN+rVV10 single point, 2 runs (16 atoms): 29 s (4×4×4 k-mesh, light settings) and 30 s (16 k-points, spin-polarised) on 4 vCPUs (Intel Xeon).", "r²SCAN+rVV10 single point, 7 runs (spin-polarised, light settings): from 7 s (16 atoms, 4×4×4 k-mesh) to 3.9 min (64 atoms, 16 k-points) on 16 vCPUs, summing to 9.7 min.", "r²SCAN+rVV10 relaxation, 7 runs (spin-polarised): from 44 s (16 atoms, 200 k-points, 2 steps) to 6.7 min (32 atoms, 100 k-points, 2 steps) on 16 vCPUs (Intel Xeon), summing to 25 min.", "r²SCAN+rVV10 single point with band energies, 3 runs (32 atoms, spin-polarised): from 1.8 min (100 k-points, bands at 26 k-points) to 6.4 min (100 k-points, bands at 54 k-points) on 16 vCPUs, summing to 10 min.", "r²SCAN+rVV10+SOC single point with band energies (32 atoms, 12 k-points, bands at 13 k-points): 1.8 min on 16 vCPUs (AMD EPYC).", "Together these used 12 vCPU-hours."]}}